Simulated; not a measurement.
{"formula": "Ni3O4", "space_group": "Fd-3m", "property": "orbital make-up of the electronic states", "method": {"name": "r²SCAN+U (U = 2.4 eV on Ni), with Löwdin's projections of the states", "program": "our DFT code", "known_error": "In our tests on eleven compounds of Cr to Ni, VASP's U, which acts on other orbitals than our DFT code's, gave the d states 1 to 9 points more of the valence edge, in one made the lowest empty state another band's, and moved the d states' centre up by up to 0.4 eV and the anion's p down by up to 0.6 in the five where those were compared, while another choice of orbitals often changes a share by 10 to 60% of itself."}, "notes": ["Our DFT code projects the states on free atoms' orbitals, made orthogonal by Löwdin's method, and our own script averages over energy, so counts and shares are approximate.", "A shell's centre is the mean energy of the middle 80% of its filled states, over all its element's atoms, and its marks are the means around their 10% and 90% points. Its count includes its share of the bonds, so a formally empty shell has one too.", "What a shell has below the lowest energy that is counted, as in the 2s bands of N, O and F, is left out, so its count can be short.", "Energies are from the Fermi level, and states are counted down to −12 eV. A shell may have gaps between its marks, so its centre is a mean and needn't be a level. Weight in a distant band can pull a mark far out, and the centre too.", "The U lowers the filled states of the shell that it acts on and raises the empty ones, so these figures depend on its size.", "Densities of states are of both spins, and are converged to about 5%, except beside narrow peaks and in dips. Those at the Fermi level are averaged over about 0.1 eV, so beside a steep edge they take in its tail.", "The rest of the states lies in shells that aren't named, such as most elements' outer s, or in no orbital, as between the atoms. Most metals' empty p shells aren't projected on, so their neighbours' counts and shares take in part of that weight.", "The remaining notes are on the crystal's structure and ground state.", "r²SCAN+U can choose the wrong magnetic order, or give one to a crystal that really has none."], "caution": "The crystal's structure or ground state is in some doubt; see the notes after the results.", "structure": {"origin_choice": 2, "cell": {"a": 8.172}, "sites": [["Ni", "8a", 0.125, 0.125, 0.125], ["Ni", "16d", 0.5, 0.5, 0.5], ["O", "32e", 0.2571, 0.2571, 0.2571]], "relaxed_in": "r²SCAN+U (U = 2.4 eV on Ni)", "starting_structure": "a guess, made by putting other elements into another crystal's structure, and relaxing or resizing it with learned potentials"}, "values": {"filled_shells": {"Ni 3d": {"electrons_per_atom": 8.1, "centre_eV": -3.72, "lower_mark_eV": -6.5, "upper_mark_eV": -1.5}, "O 2p": {"electrons_per_atom": 5.1, "centre_eV": -3.96, "lower_mark_eV": -6.6, "upper_mark_eV": -1.2}}, "states_at_the_fermi_level_per_eV_per_atom": 0.39, "mean_states_per_eV_per_atom_in_ranges_from_the_fermi_level": {"−1.5 to 0 eV": 0.52, "−0.3 to 0 eV": 0.32, "0 to 0.3 eV": 0.33, "0 to 1.5 eV": 0.29}, "shares_at_the_fermi_level_percent": {"O 2p": 64, "Ni 3d": 34, "the rest": 2}, "states_at_the_fermi_level_per_eV_per_atom_of_its_element": {"Ni 3d": 0.31, "O 2p": 0.44}}, "ground_state": {"method": "r²SCAN+U", "program": "our DFT code", "energy_above_hull_meV_per_atom": 51, "magnetic_order": "ferrimagnetic"}, "notes_on_the_results": {"notes": ["Within 1.5 eV of the Fermi level the density of states, per eV and atom and averaged over about 0.1 eV, is highest (1.07) at −1.45 eV. Within 1.5 eV of the Fermi level it is lowest (0.038) at +0.70 eV.", "The remaining notes are on the crystal's structure and ground state.", "The crystal's relaxation began in space group I4_1/amd with 14 atoms in the primitive cell, and ended within 0.03 Å of the higher symmetry of space group Fd-3m.", "The Ni ions lie on a symmetry axis and, by a rough count from the net moment, may have their d level partly filled, and no run started from a Jahn–Teller distortion that alternates from ion to ion. So r²SCAN+U could have missed a gap that needs such a distortion, or an order of the orbitals or charges.", "The electrons with a U may settle in several states, and this is the lowest that a search found in this cell.", "The crystal comes out as a metal with its U, which suits insulators: a U favours moments, and an order of charges or orbitals that would open a gap can be missed."]}, "run_times": {"this_property": ["Our DFT code, r²SCAN+U single point with density of states (14 atoms, 8×8×8 k-mesh, 14×14×14 k-mesh for the density of states, spin-polarised): 30 s on 16 vCPUs (AMD EPYC)."]}}